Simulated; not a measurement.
{"formula": "Cs2NaMnF6", "space_group": "C2/m", "property": "lattice thermal conductivity", "of": {"temperature_K": 600}, "method": {"name": "the phonons' Boltzmann equation with three-phonon, four-phonon and isotope scattering but none by spins, and wave-like tunnelling between branches, on forces from r²SCAN+U", "program": "The DFT code, phono3py 4.13 and FourPhonon 1.3, with our own scripts for the force constants", "known_error": "In our tests near 300 K, some in PBEsol, crystals that were too anharmonic for this method or had imaginary modes came out at 0.3 to 4 times the measured value."}, "notes": ["The crystal is taken as perfectly ordered, and any mixing of its elements on one kind of site, as in a solid solution, would usually lower the conductivity, and greatly if their masses differ widely.", "The forces are those of the ferromagnetic state that was calculated, at 0 K. Heat that the spins carry is left out, and so is their scattering of phonons. That scattering would lower the lattice's part, above all where the spins are disordered. In our test at 300 K, MnF₂, MnO and MnTe, and NiO and Fe₂O₃ with a U, came out at 0.7 to 1.4 times their measured conductivities, but Cr₂O₃ at 3.4 times.", "An element's sites are numbered in the order in which the structure lists them.", "Wavevectors q are in the reciprocal axes of the conventional cell.", "The remaining notes are on the crystal's structure and ground state.", "In our tests on five chlorides and bromides, the gap in r²SCAN with a U was up to 1.5 eV too narrow. We have tested no fluoride, whose gap may be several eV too narrow.", "r²SCAN+U can choose the wrong magnetic order, or give one to a crystal that really has none.", "With a U, an order of the d orbitals can distort a crystal far more than it really does."], "caution": "Some of these results are doubtful; see the notes after them.", "values": {"conductivity_W_per_m_K": null}, "structure": {"cell": {"a": 11.012, "b": 6.161, "c": 10.757, "beta": 109.4}, "sites": [["Cs", "4i", 0.1358, 0, 0.383], ["Cs", "4i", 0.2778, 0, 0.8484], ["Na", "4i", 0.4114, 0, 0.2107], ["Mn", "2a", 0, 0, 0], ["Mn", "2d", 0, 0.5, 0.5], ["F", "4i", 0.1986, 0, 0.112], ["F", "4i", 0.3894, 0, 0.6253], ["F", "8j", 0.032, 0.2166, 0.8921], ["F", "8j", 0.1021, 0.2878, 0.6116]], "relaxed_in": "r²SCAN+U (U = 1.7 eV on Mn)", "starting_structure": "a calculated one from the Materials Project"}, "ground_state": {"method": "r²SCAN+U", "program": "dft", "energy_above_hull_meV_per_atom": 0, "magnetic_order": "ferromagnetic", "kind_of_order_is_decided_in_this_method": false}, "notes_on_the_results": {"notes": ["The conductivity isn't settled, since in displacements as large as thermal motion's at 600 K the cubic forces are 34.4% of the harmonic ones, and we trust force constants of the lattice at rest only up to 30%. The fitted force constants give no imaginary phonon.", "Its phonons' widths are on average 14.2% of their frequencies, where we trust this perturbation theory only up to 8%. Without four-phonon scattering, whose calculated rates are unsure once they are so high, the mean width would be 8.4%. The solution itself came to 0.66 W/(m K), as a mean over directions. That and the figures below may be far off, and count as no values. In our tests, crystals that were too anharmonic mostly came out at 0.4 to 0.9 times their measured conductivities, but CuI at 4 times. The force constants were fitted to the forces in 70 randomly displaced supercells, with Born charges found by perturbation theory with PBEsol+U, on the crystal as relaxed in that, with a U of 3.9 eV on Mn.", "By direction, the solution came to 0.65 W/(m K) along a, 0.67 along b and 0.64 along c.", "The heat capacity is 2.33 MJ/(m³ K). In displacements as large as classical thermal motion's, the cubic forces are 34% of the harmonic ones. The strongest bonds set that figure, which says little of a loosely held atom. Over all the modes, most of which carry little heat, the phonons' widths are on average 14.2% of their frequencies, and would be 8.4% without four-phonon scattering. Four-phonon collisions make 21% of the scattering of those that carry the heat.", "Half of the heat is carried by phonons below 36 cm⁻¹, and nine tenths below 110, in a spectrum that reaches 587 and whose widest gap runs from 403 to 506. Half is carried by free paths of over 6.1 nm, in modes that hold 0.58% of the heat capacity. Half is carried by phonons that are faster than 1.9 km/s, and half by those that live longer than 3.0 ps. These medians follow whichever modes still carry the heat, so more scattering can raise them.", "By frequency, in steps of 50 cm⁻¹ from zero, the shares of the heat are 76, 13, 2, 1, 2 and 2%, with 4% above 300. By branch, counted from the lowest at each wavevector, the first 6 carry 22, 26, 27, 3, 3 and 1%, and the other 54 together 18%.", "These are the 8 modes with the largest shares of the heat on this mesh of 350 wavevectors, each with its number of equivalent wavevectors, its frequency, speed and lifetime, and their joint share: branch 3 at q = (0, 1/7, 0), ×2, 29 cm⁻¹, 3.5 km/s, 6.9 ps, 3.8%; branch 3 at q = (1/5, 1/7, 0), ×4, 36 cm⁻¹, 3.3 km/s, 4.8 ps, 3.5%; branch 3 at q = (0, 0, 1/5), ×2, 25 cm⁻¹, 3.6 km/s, 8.0 ps, 3.5%; branch 3 at q = (1/5, 0, 0), ×2, 25 cm⁻¹, 3.7 km/s, 6.8 ps, 3.0%; branch 3 at q = (0, 1/7, 1/5), ×4, 36 cm⁻¹, 3.3 km/s, 3.9 ps, 2.8%; branch 3 at q = (1/5, 1/7, −1/5), ×4, 40 cm⁻¹, 3.3 km/s, 2.8 ps, 2.0%; branch 2 at q = (0, 1/7, 1/5), ×4, 22 cm⁻¹, 2.1 km/s, 6.8 ps, 2.0%; branch 3 at q = (1/5, 0, −1/5), ×2, 27 cm⁻¹, 3.5 km/s, 4.5 ps, 1.9%. The modes nearest Γ also stand for the longer waves that the mesh misses, so their shares, and those of the lowest frequencies, depend on the mesh. The four-phonon rates are sampled at random, so the lifetime and share of a mode that is scattered mostly that way can be far off.", "It would be 17% higher without four-phonon scattering, the same with one isotope of each element, and the same by relaxation times, which treat every collision as resisting the flow. Tunnelling between modes gives 49% of it, or 0.32 W/(m K), which is left out of the shares of the heat above. Our own correction for the longest sound waves, which phono3py's mesh samples poorly, gives 8% of the conductivity. In grains of 100 nm, whose walls scatter every phonon, it is 0.63 W/(m K), or 95% as much. That includes 0.32 W/(m K) of tunnelling, which was calculated again with the walls' scattering added to the modes' widths. Of the heat in those grains, tunnelling aside, half is carried below 36 cm⁻¹ and nine tenths below 121, and the lowest three branches carry 73%. With tunnelling, the conductivity within such a grain is 0.62 W/(m K) along a, 0.64 along b and 0.62 along c. Tunnelling isn't calculated again for the mean values without four-phonon scattering and with one isotope of each element, but is held at 0.32 W/(m K).", "By the fitted force constants, the lowest optical mode at Γ is 53 cm⁻¹, moving the atoms mostly along b, with 76% of its kinetic energy on Cs (61% on Cs2 and 15% on Cs1) and 21% on F (16% on F3); and the lowest mode of the waves that double the cell, at q = (0, 0, 1/2), is 30 cm⁻¹, moving the atoms mostly along b, with 59% of its kinetic energy on Cs (54% on Cs2), 23% on F (14% on F3) and 10% on Mn (10% on Mn1). Under 40 cm⁻¹ the fit can be off by tens of cm⁻¹, and can hide a weak instability. A mode can be low because its atoms are heavy, so these shares needn't show which atom is held most loosely.", "At 600 K its phonons are strongly damped. Heat then also shifts their frequencies, which is left out, and can change the value by a third or more.", "A separate calculation of its harmonic spectrum, by frozen waves, found no imaginary mode at its own wavevectors.", "The remaining notes are on the crystal's structure and ground state.", "The crystal's relaxation began in space group R-3m with 20 atoms in the primitive cell, and didn't keep that symmetry.", "The magnetic order is undecided, since the lowest states are too close to rank with confidence."]}, "run_times": {"this_property": ["Drawing of randomly displaced supercells: 2 s on 4 vCPUs (Intel Xeon).", "r²SCAN+U single point, 74 runs (spin-polarised): from 20 s (60 atoms, 6 k-points) to 2.8 min (100 atoms, 18 k-points) on 16 vCPUs (AMD EPYC), summing to 60 min.", "PBEsol+U single point, 4 runs (20 atoms, spin-polarised): from 10 s (18 k-points, light settings) to 18 s (30 k-points) on 4 vCPUs (AMD EPYC), summing to 54 s.", "PBEsol+U single point (20 atoms, 108 k-points, spin-polarised): 17 s on 16 vCPUs (AMD EPYC).", "PBEsol+U search for the lowest filling of the orbitals, 2 runs (20 atoms, 15 k-points, spin-polarised, light settings): 11 to 31 s each on 4 vCPUs (AMD EPYC).", "PBEsol+U relaxation (20 atoms, 30 k-points, spin-polarised, 6 steps): 13 s on 16 vCPUs (AMD EPYC).", "PBEsol+U single point with band energies, 2 runs (20 atoms, 108 k-points, spin-polarised): 23 s (bands at 78 k-points) and 25 s (bands at 44 k-points) on 16 vCPUs (AMD EPYC).", "PBEsol+U DFPT permittivity and Born charges with their ground state (20 atoms, 64 k-points, further k-points of its own for the field's response, spin-polarised): 55 s on 16 vCPUs (AMD EPYC).", "phono3py and FourPhonon, phonon Boltzmann transport with three-phonon scattering and randomly sampled four-phonon processes, after a fit of force constants to given forces (20 atoms, 350 three-phonon q-points): 6.5 min on 16 vCPUs (Intel Xeon).", "Together these used 18 vCPU-hours."]}}